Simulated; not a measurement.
{"step": "Cu(dmap)2* → Cu(CH3N(CH3)CH2C(CH3)O)(dmap)* + H*", "abbreviations": {"dmap": "1-dimethylamino-2-propoxide, C5H12NO"}, "face": "Cu(111)", "about": "Part of a network of reactions for the thermal atomic layer deposition of Cu on itself. The slab was cut from the crystal at rev-vdW-DF2's lattice (a = 3.608 Å), and is 6.2 Å thick, with its lowest 50% of atoms held. In rev-vdW-DF2's tests of this slab with Cl, CO and an adatom, a finer k-mesh than the energies' moved an energy of adsorption by up to 0.02 eV (1.4%), a wider cell (where the site was the same) by 0.03 eV (2.2%), and more held layers by 0.04 eV (3.0%), where the percentages are of those energies' mean size.", "method": "Plane-wave PAW DFT in our DFT code. rev-vdW-DF2 made the structures and vibrations, from starts that learned potentials proposed, and r²SCAN+rVV10, optB88-vdW and RPBE are single points on those structures. optB88-vdW is close kin to rev-vdW-DF2, so their agreement shows little, and RPBE has no dispersion, so it binds large fragments too weakly. A star marks what is adsorbed. Each fragment is alone in its cell on a clean face, where a film that grows is crowded and rough. Energies are electronic, with no zero-point energy unless they say so. The slab is Cu100, with its lowest 50 atoms held, in a cell of 1.41 nm² by 25 Å, with a dipole correction. Its k-mesh is 2×2 shifted for structures and 3×3 shifted for energies, which are extrapolated from a Gaussian smearing of 0.2 eV. Each energy had a search for lower electronic states. rev-vdW-DF2's also tested for a magnet, and the other methods have spin only where it found one. Wavenumbers are with the slab held still, so by the reduced mass the stretch of a bond to one of its atoms is too low, by up to about half where that atom is much the lighter. Reactants and products are each at their lowest found, and apart, from runs that aren't among those timed here. For a metal complex that any cycle doses, a whole silane, H2, O2, O3 and N2O, that is only among the forms in which it lands from the gas. Free molecules and solids were relaxed in rev-vdW-DF2 too, in cells and meshes of their own, and each method has one cutoff for them and the slab. Atoms count as bonded within 1.22 times the sum of their covalent radii plus 0.1 Å, and hollows of different stacking aren't told apart.", "search": "The learned potential PET-MAD began 18 scans and 40 guesses with the bonds half made, and refined the lowest, which it also tried at 24 other places. Another learned potential climbed from 32 copies of the lowest tops. DFT tried 4 of the lowest paths, and a lower one may exist. Moves between sites and conformers are taken to be faster than the step. One calculator jumped between all these structures, which is the likely cause of any warning on its trajectory's energy.", "known_errors": ["Against 15 barriers of small molecules on Ru, Rh, Ir and NiAl, derived from measurements (three are those of functionals that match molecular beams, one of them RPBE), the mean absolute error was 0.41 eV (46% of the mean size) in rev-vdW-DF2, 0.50 (55%) in r²SCAN+rVV10, 0.35 (39%) in optB88-vdW and 0.16 (18%) in RPBE. On average rev-vdW-DF2 put the 7 from the gas 0.56 eV (77%) too low, the 5 splittings on the surface 0.29 eV (31%) too low and the 3 recombinations 0.28 eV (22%) too high. In rev-vdW-DF2, 29 differences between them of over 0.2 eV (0.87 on average) were 58% off, and 86% had the right sign. So rev-vdW-DF2 missed our pass mark (0.2 eV and 25%, with differences under 50% off and 85% right in sign). RPBE met it. Trends between faces are barely tested. No measured case had a halogen, a precursor or a large ligand, or was on Mo or a silicide.", "In all 26 whole reactions that were checked against tabulated enthalpies (of metal halides, carbonyls and RuO₄), all four methods put the way from the gaseous precursor to the film too far uphill, by a mean 1.6 to 1.9 eV a molecule (47% to 57% of the mean size). Their spread doesn't show this error, and how it's shared among the steps is unknown.", "A random 162 steps were searched again on PET-MAD alone, about three times as hard and from another seed. In rev-vdW-DF2 its top was over 0.1 eV lower (about 14% of a typical barrier) in 24, and that much higher in 11. Only 10 of the lower ones were converged saddles that lead to the products, and those were at most 0.5 eV lower.", "As a test of the program alone, VASP made r²SCAN+rVV10 single points on the same structures for 1099 steps of smaller fragments without spin. Its barriers differed from our DFT code's by a mean 0.004 eV (0.6% of their mean size), and by at most 0.03."], "outcome": "The top is a saddle that was converged on DFT's forces, with a negative curvature along its mode. DFT relaxations from its two sides gave the structures before and after it. Those could stop at 0.05 eV/Å, so either may be a shelf and no true minimum.", "top_above_the_reactants_eV": {"rev-vdW-DF2": 0.81, "r²SCAN+rVV10": 0.78, "optB88-vdW": 0.86, "RPBE": 0.95, "range": "0.17 eV, 20% of their mean size (0.08 eV without RPBE)"}, "top_above_the_free_molecule_eV": {"rev-vdW-DF2": -1.44, "r²SCAN+rVV10": -1.86, "optB88-vdW": -1.65, "RPBE": 0.98, "range": "2.84 eV, 192% of their mean size (0.42 eV without RPBE)", "signs": "differ, but only by RPBE's"}, "reaction_energy_eV": {"rev-vdW-DF2": 0.14, "r²SCAN+rVV10": 0.08, "optB88-vdW": 0.21, "RPBE": -0.06, "range": "0.27 eV, 220% of their mean size (0.13 eV without RPBE)", "signs": "differ, but only by RPBE's"}, "rates": {"about": "By transition-state theory, at kT/h over the highest in free energy of the top and the two sides, with no tunnelling, diffusion or count of equivalent paths. Where two fragments meet, a constant is per site, and is to be multiplied by both coverages. The adsorbate's atoms vibrate harmonically on a rigid slab, with imaginary modes and those under 50 cm⁻¹ raised to that, which understates the entropy of what is loosely bound.", "°C": [200, 300, 400], "forward": {"rev-vdW-DF2_zero_point_change_to_the_top_eV": -0.19, "rev-vdW-DF2_prefactor_over_the_top_at_300_°C_per_s": "1.1e+13", "log10_rate_constant_per_s": {"rev-vdW-DF2": [6.4, 7.6, 8.5], "r²SCAN+rVV10": [6.6, 7.8, 8.7], "optB88-vdW": [5.8, 7.1, 8.1], "RPBE": [4.8, 6.4, 7.4], "range": [1.8, 1.4, 1.3], "range_without_RPBE": [0.8, 0.7, 0.6]}}, "backward": {"rev-vdW-DF2_zero_point_change_to_the_top_eV": -0.03, "rev-vdW-DF2_prefactor_over_the_top_at_300_°C_per_s": "1.1e+12", "log10_rate_constant_per_s": {"rev-vdW-DF2": [5.3, 6.5, 7.3], "r²SCAN+rVV10": [4.9, 6.1, 7.0], "optB88-vdW": [5.4, 6.6, 7.4], "RPBE": [1.6, 3.4, 4.7], "range": [3.8, 3.2, 2.7], "range_without_RPBE": [0.5, 0.5, 0.4]}}, "from_the_gas": {"about": "Of an ideal gas that is trapped at every collision, and then either leaves or takes this step, on 15 sites a nm².", "collisions_per_site_and_s_at_10_Pa": [4900.0, 4500.0, 4100.0], "log10_chance_per_collision": {"rev-vdW-DF2": [0.0, 0.0, 0.0], "r²SCAN+rVV10": [0.0, 0.0, 0.0], "optB88-vdW": [0.0, 0.0, 0.0], "RPBE": [-14.0, -12.3, -11.1], "range": [14.0, 12.3, 11.1], "range_without_RPBE": [0.0, 0.0, 0.0]}}}, "in_rev-vdW-DF2": {"apart": {"Cu(dmap)2*": "Cu to 2 Cu; O to 1 Cu (×2)", "Cu(CH3N(CH3)CH2C(CH3)O)(dmap)*": "Cu to 3 Cu; O to 3 Cu", "H*": "H to 3 Cu"}, "along_the_path": {"before": {"eV_against_the_top_on_the_structures_mesh": -0.45, "parting_C6–H7_Å": 1.14, "bonded": "Cu to 3 Cu; H to 1 Cu; N to 1 Cu; O to 1 Cu"}, "top": {"eV_against_the_top_on_the_structures_mesh": 0.0, "parting_C6–H7_Å": 1.72, "bonded": "Cu to 2 Cu; H to 2 Cu; N to 1 Cu; O to 1 Cu"}, "after": {"eV_against_the_top_on_the_structures_mesh": -0.52, "parting_C6–H7_Å": 3.04, "bonded": "Cu to 3 Cu; H to 3 Cu; O to 1 Cu"}}, "at_the_top": {"bonds_to_the_slab_Å": {"Cu1–Cu(s)": [2.48, 2.65], "H7–Cu(s)": [1.76, 1.79], "N12–Cu(s)": [2.33], "O27–Cu(s)": [2.02]}, "own_bonds_Å": {"C2–C6": 1.52, "Cu1–O8": 1.92, "C6–O8": 1.28, "C6–C9": 1.52, "C9–N12": 1.47, "N12–C13": 1.48, "N12–C17": 1.48, "C21–C25": 1.52, "Cu1–O27": 1.93, "C25–O27": 1.43, "C25–C28": 1.53, "Cu1–N31": 2.31, "C28–N31": 1.47, "N31–C32": 1.47, "N31–C36": 1.46}, "bader_charge_e": -0.35, "bader_charges_e": {"Cu1": 0.66, "C2": 0.01, "C6": 0.78, "O8": -1.15, "C9": 0.3, "N12": -0.92, "C13": 0.29, "C17": 0.29, "C21": 0.01, "C25": 0.51, "O27": -1.04, "C28": 0.32, "N31": -0.96, "C32": 0.31, "C36": 0.34}, "work_function_eV": {"clean": 5.04, "with_it": 3.6}, "d_band_centre_of_the_bonded_atoms_when_clean_eV": -2.45, "largest_move_of_a_slab_atom_Å": 0.23, "wavenumbers_cm-1": "614i 32 40 49 53 62 83 99 107 116 130 143 155 159 161 172 176 182 198 210 230 235 245 258 263 268 294 317 351 354 369 409 423 445 472 482 498 504 574 590 736 814 823 836 865 900 909 912 966 980 985 1014 1017 1025 1042 1061 1067 1073 1080 1106 1123 1143 1145 1159 1180 1218 1243 1256 1264 1293 1305 1336 1340 1341 1351 1376 1383 1388 1396 1407 1408 1411 1418 1419 1422 1424 1425 1428 1428 1438 1440 1441 1450 1451 2780 2825 2842 2850 2860 2864 2866 2910 2914 2947 2953 2968 2969 2972 2977 2988 2989 2990 2999 3011 3013 3028 3031", "structure_Å": "Cu1 0.00 0.00 2.16; C2 -3.76 1.65 3.30; H3 -3.74 1.52 4.39; H4 -4.43 2.49 3.05; H5 -4.16 0.72 2.86; C6 -2.34 1.86 2.81; H7 -2.80 2.14 1.17; O8 -1.58 0.84 2.85; C9 -1.83 3.27 3.10; H10 -2.61 3.98 2.78; H11 -1.77 3.33 4.21; N12 -0.55 3.75 2.54; C13 0.61 3.08 3.15; H14 0.59 3.20 4.26; H15 0.63 2.01 2.90; H16 1.53 3.54 2.76; C17 -0.45 5.18 2.88; H18 -1.29 5.74 2.44; H19 -0.46 5.32 3.98; H20 0.49 5.59 2.48; C21 3.72 -1.25 3.43; H22 4.07 -1.98 4.19; H23 4.37 -1.35 2.55; H24 3.84 -0.23 3.83; C25 2.27 -1.50 3.06; H26 2.19 -2.52 2.62; O27 1.85 -0.53 2.09; C28 1.37 -1.42 4.29; H29 1.63 -2.22 5.01; H30 1.55 -0.45 4.78; N31 -0.05 -1.47 3.94; C32 -0.46 -2.81 3.51; H33 -0.33 -3.56 4.32; H34 0.12 -3.14 2.64; H35 -1.52 -2.80 3.21; C36 -0.89 -1.02 5.05; H37 -0.62 0.00 5.33; H38 -1.94 -1.03 4.73; H39 -0.78 -1.68 5.93; Cu(s) -0.53 -0.96 -0.06; Cu(s) 0.76 1.31 -0.01; Cu(s) -1.77 1.27 0.03; Cu(s) -3.06 3.48 0.01; Cu(s) -0.48 3.55 0.22; Cu(s) 2.05 -0.92 0.13"}}, "notes": ["Whatever has over nine atoms other than H is in a wider cell than the rest. Each energy is taken against its own cell's clean slab."], "run_times": ["a search for a fragment's poses with the learned potential PET-MAD (139 atoms): 3,392 s on 16 vCPUs (Intel Xeon).", "a search for a step's saddles with the learned potential PET-MAD (139 atoms): 1,576 s on 16 vCPUs (Intel Xeon).", "rev-vdW-DF2 search for a saddle and its ends in our DFT code, with the learned potential PET-MAD choosing the steps, 2 runs (139 atoms): 2,751 to 5,940 s each on 16 vCPUs (Intel Xeon).", "rev-vdW-DF2 relaxation of a slab in our DFT code (100 atoms): 52 s on 16 vCPUs (AMD EPYC).", "rev-vdW-DF2 single point on a slab in our DFT code, with a search for lower electronic states, 2 runs (100 atoms): 39 to 812 s each on 16 vCPUs (AMD EPYC, Intel Xeon).", "r²SCAN+rVV10 single point on a slab in our DFT code, with a search for lower electronic states, 2 runs (100 to 139 atoms): 264 to 335 s each on 16 vCPUs (AMD EPYC).", "optB88-vdW single point on a slab in our DFT code, with a search for lower electronic states, 2 runs (100 to 139 atoms): 189 to 194 s each on 16 vCPUs (AMD EPYC, Intel Xeon).", "RPBE single point on a slab in our DFT code, with a search for lower electronic states, 2 runs (100 to 139 atoms): 118 to 131 s each on 16 vCPUs (AMD EPYC, Intel Xeon).", "searches for saddles and their ends with a learned potential, and not DFT (139 atoms): 24 s on one shared H100.", "a run of our DFT code that needed more memory (139 atoms): 1,030 s on 16 vCPUs (AMD EPYC).", "rev-vdW-DF2 single point on a slab in our DFT code, with a search for lower electronic states (139 atoms): 568 s on 32 vCPUs (AMD EPYC).", "rev-vdW-DF2 force constants of an adsorbate by finite differences in our DFT code, 7 runs (139 atoms): 818 to 5,382 s each on 16 vCPUs (AMD EPYC, Intel Xeon)."]}